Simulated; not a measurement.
{"formula": "Ac2PaSnN5", "space_group": "Cmc2_1", "property": "Bader charges", "method": {"name": "r²SCAN, with Bader's analysis of the density", "program": "our DFT code", "known_error": "In our tests on over 100 crystals, our DFT code's and VASP's mean charges of an element differed by 0.01 e in the median, and by about 0.3 e at most, in perchlorates, where our DFT code's match a calculation with all the electrons."}, "notes": ["Sites are numbered by element in the order of the structure's list, and are given only where an element's atoms differ by 0.05 e or more.", "A Bader charge is not an oxidation state: in a salt it's usually smaller, and in an alloy it also counts how the atoms share the space.", "Our own script averages the atoms' charges, and gives any maximum of the density on a bond between two like atoms of a non-metal or metalloid to those atoms.", "The values leave out spin–orbit coupling.", "The remaining notes are on the crystal's structure and ground state.", "Few compounds of Pa have been made, so a missing competing phase is likelier than usual.", "The gap in r²SCAN is typically 20 to 30% too narrow, by our tests.", "With spin–orbit coupling a gap in r²SCAN is usually too narrow, so it needn't be nearer the real one than the gap without."], "structure": {"cell": {"a": 3.591, "b": 14.991, "c": 11.137}, "sites": [["Ac", "4a", 0, 0.1136, 0], ["Ac", "4a", 0, 0.1301, 0.4128], ["Pa", "4a", 0, 0.2168, 0.6966], ["Sn", "4a", 0, 0.4894, 0.2282], ["N", "4a", 0, 0.0576, 0.6536], ["N", "4a", 0, 0.2822, 0.0689], ["N", "4a", 0, 0.2961, 0.323], ["N", "4a", 0, 0.3699, 0.6924], ["N", "4a", 0, 0.498, 0.9131]], "relaxed_in": "r²SCAN", "starting_structure": "a calculated one from the Alexandria database"}, "values": {"mean_charges_e": {"Ac": 2.04, "Pa": 2.49, "Sn": 1.88, "N": -1.69}, "charges_of_unlike_sites_e": {"N1": -1.61, "N2": -1.68, "N3": -1.69, "N4": -1.73, "N5": -1.75}, "mean_basin_volumes_Å3": {"Ac": 21.6, "Pa": 16.6, "Sn": 14.0, "N": 15.2}}, "ground_state": {"method": "r²SCAN", "program": "our DFT code", "energy_above_hull_meV_per_atom": 0, "magnetic_order": "none"}, "run_times": {"this_property": ["Our DFT code, r²SCAN single point with Bader charges (18 atoms, 144 k-points): 2.6 min on 4 vCPUs (Intel Xeon)."]}}